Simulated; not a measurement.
{"formula": "Li3AuHg2In3", "space_group": "P-62m", "property": "Bader charges", "method": {"name": "r²SCAN, with Bader's analysis of the density", "program": "our DFT code", "known_error": "In our tests on over 100 crystals, our DFT code's and VASP's mean charges of an element differed by 0.01 e in the median, and by about 0.3 e at most, in perchlorates, where our DFT code's match a calculation with all the electrons."}, "notes": ["A Bader charge is not an oxidation state: in a salt it's usually smaller, and in an alloy it also counts how the atoms share the space.", "Our own script averages the atoms' charges, and gives any maximum of the density on a bond between two like atoms of a non-metal or metalloid to those atoms.", "Electrons between the atoms, as in an electride, count as an atom's unless the density has a maximum there.", "The values leave out spin–orbit coupling."], "structure": {"cell": {"a": 8.021, "c": 3.275}, "sites": [["Li", "3f", 0.3691, 0, 0], ["Au", "1a", 0, 0, 0], ["Hg", "2d", "1/3", "2/3", 0.5], ["In", "3g", 0.7107, 0, 0.5]], "relaxed_in": "r²SCAN", "starting_structure": "a calculated one from the Alexandria database"}, "values": {"mean_charges_e": {"Li": 0.88, "Au": -1.13, "Hg": -0.92, "In": 0.11}, "mean_basin_volumes_Å3": {"Li": 4.0, "Au": 27.6, "Hg": 33.0, "In": 25.7}}, "ground_state": {"method": "r²SCAN", "program": "our DFT code", "energy_above_hull_meV_per_atom": 0, "magnetic_order": "none"}, "run_times": {"this_property": ["Our DFT code, r²SCAN single point with Bader charges (9 atoms, 540 k-points): 43 s on 4 vCPUs (Intel Xeon)."]}}